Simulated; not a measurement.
{"step": "SiH4* → SiH3* + H*", "covered_by": "(Cp)*, 4 in the cell, or 2.7 a nm²", "abbreviations": {"Cp": "cyclopentadienyl, C5H5"}, "face": "CoSi₂(111)", "about": "Part of a network of reactions for the thermal atomic layer deposition of CoSi2 on itself. The slab was cut from the crystal at rev-vdW-DF2's lattice (a = 5.349 Å), and is 10.7 Å thick, with its lowest 50% of atoms held and Si outermost. In rev-vdW-DF2 it had the lowest surface energy of 18 endings of 9 low-index faces that aren't polar, each in its smallest cell, at chemical potentials midway between those of the film's equilibria with its two neighbouring solids. In rev-vdW-DF2's tests of this slab with Cl, CO and an adatom, a finer k-mesh than the energies' moved an energy of adsorption by up to 0.02 eV (1.6%), a wider cell (where the site was the same) by 0.01 eV (1.2%), and more held layers by 0.09 eV (7.5%), where the percentages are of those energies' mean size.", "method": "Plane-wave PAW DFT in our DFT code. rev-vdW-DF2 made the structures and vibrations, from starts that learned potentials proposed, and r²SCAN+rVV10, optB88-vdW and RPBE are single points on those structures. optB88-vdW is close kin to rev-vdW-DF2, so their agreement shows little. RPBE has no dispersion, so it binds large fragments too weakly, to the slab and to each other. A star marks what is adsorbed. Energies are electronic, with no zero-point energy unless they say so. PET-MAD ran with D3 dispersion. The slab is Co48Si96, with its lowest 72 atoms held, in a cell of 1.49 nm² by 30 Å, with a dipole correction. Its k-mesh is 2×2 shifted for structures and 3×3 shifted for energies, which are extrapolated from a Gaussian smearing of 0.2 eV. Each energy had a search for lower electronic states. rev-vdW-DF2's also tested for a magnet, and the other methods have spin only where it found one. In a bond or a structure the slab's atoms are marked (s) and the layer's (l), and z is from the slab's highest atom under the layer alone. Atoms count as bonded within 1.22 times the sum of their covalent radii plus 0.1 Å, and hollows of different stacking aren't told apart. Wavenumbers are with the slab held still, so by the reduced mass the stretch of a bond to one of its atoms is too low, by up to about half where that atom is much the lighter. The layer is held still too, so the stretch of a heavy atom's bond to one of its light atoms can be several times too low. The layer's copies are spectators, and whatever the equation names is added to them. Every structure has that same count, which stay whole on the slab but are arranged anew, and its energy is taken against the layer alone, as its own search arranged it, which needn't be the lowest way. What is added can squeeze the spectators into the rest of a small cell, which can cost more than on a wide face at this coverage. Only a metal atom that is added, bare or in a complex, may bond to spectators, and not if one of its ligands is their like. Any other bond to one counts as another species, and so as another step. Whether such a layer would form, or last at a process's temperature, isn't tested here. Each reactant and product is at its lowest found, in a cell of its own with the whole layer. But SiH4* was sought by landing the free molecule, so a lower form may lie behind a barrier. A path may pass through such a form, and the values still count from the given one.", "the_layer_alone_in_rev-vdW-DF2": {"copies_by_their_bonds": {"C to 1 Co; C to 1 Co and 1 Si; C to 1 Si": 2, "C to 1 Co and 1 Si (×2); C to 1 Si": 1, "C to 1 Co and 1 Si; C to 1 Si (×2)": 1}}, "search": "The learned potential PET-MAD began 18 scans and 40 guesses with the bonds half made, tried tops in 144 further arrangements of the spectators, and refined the lowest. DFT tried 3 of its lowest paths, and a lower one may exist. Moves between sites, of the spectators too, are taken to be faster than the step.", "known_errors": ["Against 15 barriers of small molecules on Ru, Rh, Ir and NiAl, derived from measurements (three are those of functionals that match molecular beams, one of them RPBE), the mean absolute error was 0.41 eV (46% of the mean size) in rev-vdW-DF2, 0.50 (55%) in r²SCAN+rVV10, 0.35 (39%) in optB88-vdW and 0.16 (18%) in RPBE. On average rev-vdW-DF2 put the 7 from the gas 0.56 eV (77%) too low, the 5 splittings on the surface 0.29 eV (31%) too low and the 3 recombinations 0.28 eV (22%) too high. In rev-vdW-DF2, 29 differences between them of over 0.2 eV (0.87 on average) were 58% off, and 86% had the right sign. So rev-vdW-DF2 missed our pass mark (0.2 eV and 25%, with differences under 50% off and 85% right in sign). RPBE met it. Trends between faces are barely tested. No measured case had a halogen, a precursor or a large ligand, or was on Mo or a silicide.", "That check is of clean faces. Among spectators only two values were checked, water's binding among O on Ru and CO's barrier to burning among O on Rh (with 0.44 of a layer, against the measured 0.5), and the mean absolute error was 0.18 eV (20% of the mean size) in rev-vdW-DF2, 0.33 (37%) in r²SCAN+rVV10, 0.18 (21%) in optB88-vdW and 0.27 (30%) in RPBE. These are too few for a pass.", "A lower arrangement may exist. A fragment that is no step's reactant has seldom had such a start.", "Of 161 random states and tops on covered faces, a search twice as long from another seed found one lower by over 0.1 eV for 29 (18%), by 1.12 eV at most, and only a higher one for 25. It found one for 1 of the 2 that had none.", "In 14 random cases with no spin in the narrower cells, VASP's r²SCAN+rVV10 gave the saddles' heights over their two ends within 0.008 eV of this program's on average (1.0% of their mean size), and 0.04 eV at worst."], "outcome": "The top is a saddle that was converged on DFT's forces, with a negative curvature along its mode. DFT relaxations from its two sides gave the structures before and after it. Those could stop at 0.05 eV/Å, so either may be a shelf and no true minimum. The saddle's mode hardly changes the reacting Si–H distance, so it's mainly another motion, such as a turn, a slide or an approach to the slab.", "top_above_the_reactants_eV": {"covered": {"rev-vdW-DF2": 0.73, "r²SCAN+rVV10": 0.91, "optB88-vdW": 0.45, "RPBE": 0.64, "range": "0.46 eV, 67% of their mean size (0.46 eV without RPBE)"}}, "top_above_the_free_molecule_eV": {"covered": {"rev-vdW-DF2": 0.48, "r²SCAN+rVV10": 0.67, "optB88-vdW": 0.13, "RPBE": 0.76, "range": "0.63 eV, 124% of their mean size (0.54 eV without RPBE)", "signs": "agree"}}, "top_above_the_products_eV": {"covered": {"rev-vdW-DF2": 1.41, "r²SCAN+rVV10": 1.7, "optB88-vdW": 1.16, "RPBE": 1.09, "range": "0.61 eV, 46% of their mean size (0.54 eV without RPBE)"}}, "reaction_energy_eV": {"covered": {"rev-vdW-DF2": -0.68, "r²SCAN+rVV10": -0.79, "optB88-vdW": -0.71, "RPBE": -0.44, "range": "0.35 eV, 53% of their mean size (0.11 eV without RPBE)", "signs": "agree"}, "clean": {"rev-vdW-DF2": -1.02, "r²SCAN+rVV10": -1.31, "optB88-vdW": -0.86, "RPBE": -0.82}}, "rates": {"about": "By transition-state theory, at kT/h over the highest in free energy of the top and the two sides, with no tunnelling, diffusion or count of equivalent paths. Where two fragments meet, a constant is per site, and is to be multiplied by both coverages. The adsorbate's atoms vibrate harmonically on a rigid slab, with imaginary modes and those under 50 cm⁻¹ raised to that, which understates the entropy of what is loosely bound. They leave out the layer's own vibrations and the entropy of its arrangements.", "°C": [200, 300, 400], "forward": {"rev-vdW-DF2_zero_point_change_to_the_top_eV": -0.03, "rev-vdW-DF2_prefactor_over_the_top_at_300_°C_per_s": "2.0e+11", "log10_rate_constant_per_s": {"rev-vdW-DF2": [3.9, 5.2, 6.1], "r²SCAN+rVV10": [2.0, 3.6, 4.7], "optB88-vdW": [6.9, 7.6, 8.2], "RPBE": [4.8, 6.0, 6.7], "range": [4.9, 4.0, 3.5], "range_without_RPBE": [4.9, 4.0, 3.5]}}, "backward": {"rev-vdW-DF2_zero_point_change_to_the_top_eV": -0.03, "rev-vdW-DF2_prefactor_over_the_top_at_300_°C_per_s": "4.6e+13", "log10_rate_constant_per_s": {"rev-vdW-DF2": [-1.1, 1.5, 3.4], "r²SCAN+rVV10": [-4.2, -1.1, 1.2], "optB88-vdW": [1.5, 3.7, 5.2], "RPBE": [2.3, 4.4, 5.8], "range": [6.5, 5.5, 4.6], "range_without_RPBE": [5.7, 4.8, 4.0]}}, "from_the_gas": {"about": "Of an ideal gas that is trapped at every collision, and then either leaves or takes this step, on 15 sites a nm². It assumes a free way to where the path begins, which may be a ready hole in the layer, so the real chance may be orders of magnitude lower.", "collisions_per_site_and_s_at_10_Pa": [14000.0, 13000.0, 12000.0], "log10_chance_per_collision_if_the_way_in_is_free": {"rev-vdW-DF2": [-7.7, -6.6, -5.9], "r²SCAN+rVV10": [-9.7, -8.3, -7.3], "optB88-vdW": [-3.9, -3.6, -3.3], "RPBE": [-10.7, -9.1, -8.0], "range": [6.8, 5.5, 4.7], "range_without_RPBE": [5.8, 4.7, 4.0]}}}, "in_rev-vdW-DF2": {"apart": {"SiH4*": "it lies clear of the slab", "H*": "H to 1 Co and 1 Si", "SiH3*": "Si to 1 Co and 1 Si"}, "along_the_path": {"before": {"eV_against_the_top_on_the_structures_mesh": -0.42, "parting_Si1–H3_Å": 1.49, "bonded": "it lies clear of the slab"}, "top": {"eV_against_the_top_on_the_structures_mesh": 0.0, "parting_Si1–H3_Å": 1.57, "bonded": "H to 1 Co"}, "after": {"eV_against_the_top_on_the_structures_mesh": -0.5, "parting_Si1–H3_Å": 2.12, "bonded": "Si to 1 Co and 1 Si; H to 1 Co and 1 Si"}}, "at_the_top": {"bonds_to_the_slab_Å": {"H3–Co(s)": [1.75]}, "own_bonds_Å": {"Si1–H2": 1.5, "Si1–H3": 1.57, "Si1–H4": 1.49, "Si1–H5": 1.49}, "bader_charge_e": 0.01, "bader_charges_e": {"Si1": 2.53, "H2": -0.64, "H3": -0.6, "H4": -0.64, "H5": -0.64}, "work_function_eV": {"the_layer_alone": 3.91, "with_it": 4.25}, "wavenumbers_cm-1": "47i 68 102 167 219 389 681 793 868 895 925 1676 2118 2169 2197", "to_the_nearest_spectators_Å": ["H4–H(l) 2.02", "Si1–H(l) 2.93", "Si1–H(l) 3.07"], "structure_Å": "Si1 0.00 0.00 2.68; H2 0.99 -0.73 3.54; H3 0.45 -0.42 1.24; H4 0.14 1.46 2.90; H5 -1.39 -0.47 2.94; Co(s) 0.17 -0.10 -0.46; H(l) -1.11 2.80 2.03; H(l) 0.90 -2.69 1.97; H(l) 2.34 1.85 1.98"}}, "notes": ["Some of the clean face's values are from a cell of another width.", "On the clean face, the Si–H distance is already 2.01 Å in the minimum before the saddle, which is past what counts as a bond. ", "The two faces' tops are bound in unlike ways, so their difference includes a change of path.", "Where a top lies below the reactants or the products, the barrier is only the rise to the higher of those.", "In RPBE the reactant lies above the free molecule at this structure, so barriers and rates from that state mean little there."], "run_times": ["a search for a fragment's layers with the learned potential PET-MAD (244 atoms): 6,794 s on 16 vCPUs (AMD EPYC).", "anneals by molecular dynamics, and relaxations with a learned potential, and not DFT (184 atoms): 111 s on one shared H100.", "relaxations with a learned potential, and not DFT (184 atoms): 4 s on one shared H100.", "rev-vdW-DF2 relaxation of a slab in our DFT code, 5 runs (184 atoms): 186 to 1,244 s each on 16 vCPUs (AMD EPYC, Intel Xeon).", "rev-vdW-DF2 single point on a slab in our DFT code, with a search for lower electronic states, 3 runs (184 to 189 atoms): 44 to 1,158 s each on 16 vCPUs (AMD EPYC).", "a search for a fragment's poses with the learned potential PET-MAD (149 atoms): 226 s on 16 vCPUs (AMD EPYC).", "a search for a step's saddles with the learned potential PET-MAD, 2 runs (149 to 189 atoms): 4,408 to 5,915 s each on 16 vCPUs (AMD EPYC, Intel Xeon).", "a search for a fragment's poses among spectators with the learned potential PET-MAD (189 atoms): 869 s on 16 vCPUs (AMD EPYC).", "rev-vdW-DF2 search for a saddle and its ends in our DFT code, with the learned potential PET-MAD choosing the steps (189 atoms): 4,240 s on 16 vCPUs (Intel Xeon).", "r²SCAN+rVV10 single point on a slab in our DFT code, with a search for lower electronic states, 2 runs (184 to 189 atoms): 374 to 473 s each on 16 vCPUs (AMD EPYC).", "optB88-vdW single point on a slab in our DFT code, with a search for lower electronic states, 2 runs (184 to 189 atoms): 164 to 364 s each on 16 vCPUs (AMD EPYC, Intel Xeon).", "RPBE single point on a slab in our DFT code, with a search for lower electronic states, 2 runs (184 to 189 atoms): 100 to 117 s each on 16 vCPUs (AMD EPYC, Intel Xeon).", "rev-vdW-DF2 force constants of an adsorbate by finite differences in our DFT code (189 atoms): 692 s on 16 vCPUs (AMD EPYC)."]}